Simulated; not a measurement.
{"formula": "Cs6Po2Se", "space_group": "Immm", "property": "relaxed structure and formation energy", "method": {"name": "r²SCAN+rVV10", "program": "our DFT code", "known_error": "On compounds with a large volume per atom in our tests, it missed measured formation enthalpies by 0.06 eV per atom and volumes by 1.7% on average."}, "notes": ["A learned potential took the relaxation's first steps, and DFT finished it. No distortion of lower symmetry was looked for, except any that an order of spins or orbitals brings, so the crystal may be unstable against one.", "The values with spin–orbit coupling rest on a further run, with no atom moved. All the others leave it out. In our tests on six compounds, our DFT code and VASP differed by 0.01 eV per atom on average in the coupling's effect on the formation energy.", "The hull is built from a list of measured and predicted phases of these elements, in the same method. Most of those were relaxed by a learned potential and then loosely by DFT, which in a few left the potential's cell as it was.", "Without spin–orbit coupling, which lowers free atoms of Tl, Pb, Bi and Po, the cohesive energy is too high.", "The density takes Po's mass number as 209.", "A label such as Cs1 counts that element's sites, in the structure's order.", "Our list of phases has no other structure of this formula, so none was compared.", "Nearly all the compounds of Po from which the hull is built are copies of like elements' compounds, so a missing competing phase is likelier than usual.", "Polonium has no stable isotope, so this crystal is radioactive.", "Without spin–orbit coupling, the gap in r²SCAN+rVV10 of a compound of Pb, Bi or Po can be far wider than the real one, as it is in PbTe and Bi₂Te₃.", "With spin–orbit coupling a gap in r²SCAN+rVV10 is usually too narrow, so it needn't be nearer the real one than the gap without."], "structure": {"cell": {"a": 6.201, "b": 8.855, "c": 18.624}, "sites": [["Cs", "4g", 0, 0.2704, 0], ["Cs", "8l", 0, 0.2387, 0.3408], ["Po", "4i", 0, 0, 0.1643], ["Se", "2c", 0.5, 0.5, 0]], "relaxed_in": "r²SCAN+rVV10", "before_relaxation": {"source": "a guess, made by putting other elements into another crystal's structure, with its cell estimated from like compounds, by learned potentials and a fit to DFT's volumes", "space_group": "Immm", "cell": {"a": 6.263, "b": 8.881, "c": 18.79}, "sites": [["Cs", "4g", 0, 0.2646, 0], ["Cs", "8l", 0, 0.2421, 0.3382], ["Po", "4i", 0, 0, 0.1638], ["Se", "2c", 0.5, 0.5, 0]]}}, "values": {"formation_energy_eV_per_atom": -1.166, "energy_above_hull_meV_per_atom": 30, "cohesive_energy_eV_per_atom": 2.53, "band_gap_eV": 1.79, "gap_is_direct": false, "least_direct_gap_eV": 1.87, "density_g_per_cm3": 4.2, "volume_Å3_per_atom": 56.82, "magnetic_order": "none", "formation_energy_with_spin_orbit_eV_per_atom": -1.127, "band_gap_with_spin_orbit_eV": 1.36, "least_direct_gap_with_spin_orbit_eV": 1.44, "dimensions_of_bonding": 3, "is_polar": false, "nearest_neighbours_Å": {"Cs–Se": 3.64, "Cs–Po": 3.87}, "neighbours": {"Cs1": "2 Se at 3.71 Å and 2 Po at 3.89 Å", "Cs2": "1 Se at 3.64 Å and 3 Po (2 at 3.87 and 1 at 3.91 Å)", "Po": "8 Cs (4 at 3.87, 2 at 3.89 and 2 at 3.91 Å) [cube]", "Se": "8 Cs (4 at 3.64 and 4 at 3.71 Å) [SeCs₈ cube]"}, "lowest_mixture_of_other_formulas": [{"formula": "Cs2Po", "space_group": "P6_3/mmc", "share_of_atoms": 0.667, "formation_energy_eV_per_atom": -1.135, "structure_is_by_analogy": true}, {"formula": "Cs2Se", "space_group": "Pnma", "share_of_atoms": 0.333, "formation_energy_eV_per_atom": -1.319, "structure_is_from": "the Materials Project"}], "energy_above_that_mixture_meV_per_atom": 30}, "notes_on_the_results": {"notes": ["The formation energy is relative to bcc Cs, simple cubic Po and trigonal Se.", "The relaxed crystal is itself among the listed phases, one built by analogy with a form of Cs₆Te₂Se.", "No moments survive from a start with parallel spins.", "The band gap is indirect, from the zone-boundary point k = (0, 0, 1) to Γ. The least direct gap lies at Γ. Here k is in the reciprocal axes of the conventional cell."]}, "run_times": {"relaxation_and_ground_state": ["The learned potential PET-MAD, first guess at the structure, which DFT may not use (9 atoms): 10 s on 4 vCPUs (AMD EPYC).", "Our DFT code, r²SCAN+rVV10 single point, 2 runs (9 atoms): 54 s (16 k-points) and 96 s (24 k-points, spin-polarised) on 4 vCPUs (Intel Xeon).", "Our DFT code, r²SCAN+rVV10 relaxation (9 atoms, 24 k-points, 12 steps): 5.3 min on 4 vCPUs (Intel Xeon).", "Our DFT code, r²SCAN+rVV10 relaxation (9 atoms, 72 k-points, 2 steps): 18 s on 16 vCPUs (AMD EPYC).", "Our DFT code, r²SCAN+rVV10 single point with band energies (9 atoms, 24 k-points, bands at 46 k-points): 25 s on 16 vCPUs (Intel Xeon).", "Our DFT code, r²SCAN+rVV10 single point with band energies (9 atoms, 24 k-points, bands at 20 k-points): 61 s on 4 vCPUs (Intel Xeon).", "Our DFT code, r²SCAN+rVV10+SOC single point with band energies, 2 runs (9 atoms, 16 k-points): 91 s (bands at 10 k-points) and 7.1 min (with a search for the band edges over many further k-points) on 16 vCPUs (Intel Xeon).", "Together these used 3.1 vCPU-hours."]}}